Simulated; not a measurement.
{"formula": "RbMgF3", "space_group": "P6_3/mmc", "property": "point defect", "of": {"defect": "Rb vacancy", "site": ["Rb", "4f", "1/3", "2/3", 0.0977]}, "method": {"name": "HSE06 supercell at one k-point, with the atoms held where r²SCAN left them after a search in PBEsol, and corrected for its size", "program": "VASP 6.6.1, with our DFT code for the band gap and the permittivities, and pydefect 0.10.1 for the correction", "known_error": "This sort of defect wasn't checked systematically, but donors' levels deeper than 0.1 eV were 0.3 eV from measured ones on average, and anion vacancies' 0.5 eV; it binds localised holes less deeply than our study in r²SCAN, by up to 2 eV in the widest gaps."}, "notes": ["The remaining notes are on the crystal's structure and ground state.", "The gap of a halide in r²SCAN is typically 25 to 35% too narrow, by our tests."], "caution": "Some of these results are doubtful; see the notes after them.", "structure": {"cell": {"a": 5.827, "c": 14.191}, "sites": [["Rb", "2b", 0, 0, 0.25], ["Rb", "4f", "1/3", "2/3", 0.0977], ["Mg", "2a", 0, 0, 0], ["Mg", "4f", "1/3", "2/3", 0.6528], ["F", "6h", 0.5202, 0.0404, 0.25], ["F", "12k", 0.1659, 0.3318, 0.5797]], "relaxed_in": "r²SCAN", "starting_structure": "a calculated one from the Materials Project"}, "values": {"host_band_gap_eV": 9.3, "stable_charges": [0, -1], "further_charges_may_be_stable": true, "transition_levels": [{"charges": "0/-1", "above_valence_band_eV": 0.9, "below_conduction_band_eV": 8.39}]}, "ground_state": {"method": "r²SCAN", "program": "our DFT code", "energy_above_hull_meV_per_atom": 0, "magnetic_order": "none"}, "notes_on_the_results": {"notes": ["Charges from +1 to −1 were calculated, in a supercell of 90 atoms whose images lie 10.1 Å apart. There, at one mean-value k-point, away from Γ, VASP relaxed six defect structures with PBEsol, and then, with r²SCAN, the best at each charge that the defect held. A relaxation stops, often at its first step in the second functional, once it is predicted to gain under 4 meV more in the first or 8 meV in the second, and that gain is counted. One that runs out of steps may have up to 50 meV left. The size correction (after Kumagai and Oba) uses a static permittivity of 5.6 to 6.0 by axis. Of two sites it is on the one that is lowest at a charge of −1, by 0.03 eV in PBEsol. Its other charges were started only there, and on another site its levels may differ.", "VASP then ran HSE06 on two of the defect's structures and on the perfect cell, with the atoms held. Those are the states that were stable in r²SCAN or might become so, and the hybrid hasn't tested any other charge. The valence-band top is the perfect cell's highest level, moved by r²SCAN's step from its k-point to the true top, and the gap of 9.3 eV is HSE06's by our DFT code.", "As the Fermi level rises through the gap, the defect's charge goes from 0 to −1. (0/−1) lies 0.90 eV above the valence-band top and 8.39 eV below the conduction-band bottom. No positive state was found to be stable in the gap (but no starting structure put a second hole into the first one's distortion).", "Counting from the valence-band top, the study from r²SCAN's energies, in the same gap, has (0/−1) at 2.62 eV. That study's energy at a charge of 0 isn't plain r²SCAN's, whose self-interaction tends to spread a carrier. The trapped hole's energy is taken from its orbital, as calculated in the same structure without that carrier.", "At a charge of −1, its 12 nearest F (at first 2.87 to 3.03 Å away) move about 0.05 Å outwards, and its 3 nearest Mg (at first 3.45 Å away) move about 0.05 Å inwards. At a charge of 0, with one unpaired electron and 97% of the atoms' spin on two F, its 12 nearest F (at first 2.87 to 3.03 Å away) move about 0.05 Å outwards, and its 3 nearest Mg (at first 3.45 Å away) move about 0.05 Å inwards.", "With self-interaction taken out, the study in r²SCAN traps a hole 2.62 eV from the valence-band top, at a charge of 0. Methods can differ by half an eV or more on such a carrier, even on one structure.", "HSE06 often makes so wide a gap too narrow, by a few tenths of an eV or, in the widest, by over 2 eV, so levels may lie further from one edge or both than is given, and one just inside the true gap may be missed.", "Another form of this crystal is 4 meV per atom lower, so this one may be unstable to a distortion that this supercell can't hold."]}, "run_times": {"this_property": ["Our DFT code, r²SCAN single point (30 atoms, 32 k-points): 17 s on 4 vCPUs (AMD EPYC).", "Our DFT code, HSE06 single point (30 atoms, 32 k-points): 97 s on 16 vCPUs (AMD EPYC).", "Our DFT code, r²SCAN single point with band energies (30 atoms, 50 k-points, bands at 4 k-points): 20 s on 4 vCPUs (AMD EPYC).", "Our DFT code, r²SCAN DFPT Γ-point phonons, permittivity and Born charges with their ground state (30 atoms, 32 k-points, further k-points of its own for the field's response): 47 s on 16 vCPUs (AMD EPYC).", "pydefect, finite-size charge corrections, 13 runs: 2 to 4 s each on 4 vCPUs, summing to 40 s.", "Its runs, timed or not, include those on the perfect crystal, and the semilocal search for the defect's structures."]}}